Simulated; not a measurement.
{"formula": "CoNi4Rh2Ir", "space_group": "P2/m", "property": "magnetic moments under pressure", "method": {"name": "r²SCAN, from cells of slightly less and more volume with the shape and atoms relaxed, at 0 K", "program": "dft", "known_error": "In our tests of r²SCAN on three strongly magnetic metals, the net moment's fall with pressure was within 12% of the measured one in two of them, but three times too small in YFe₂, and in 29 crystals whose d ln m/d ln V was 1 or more, another meta-GGA found no magnetic order in half, and typically differed by a factor of two in the rest."}, "notes": ["The values leave out spin–orbit coupling.", "The remaining notes are on the crystal's structure and ground state.", "r²SCAN puts the magnetic metals Cr, Fe and Co too low in energy beside many of their compounds, so one that has been made can seem unstable, most of all where that element is among its competing phases.", "r²SCAN can give a metal moments that are too large, or that the real one lacks, and can choose the wrong order."], "structure": {"cell": {"a": 4.468, "b": 2.6, "c": 8.484, "beta": 100.56}, "sites": [["Co", "1a", 0, 0, 0], ["Ni", "2m", 0.2493, 0, 0.7523], ["Ni", "2n", 0.2417, 0.5, 0.2456], ["Rh", "1f", 0, 0.5, 0.5], ["Rh", "1g", 0.5, 0, 0.5], ["Ir", "1e", 0.5, 0.5, 0]], "relaxed_in": "r²SCAN", "starting_structure": "a calculated one from the Alexandria database"}, "values": {"log_moment_slope_with_log_volume": 1.03, "hydrostatic_bulk_modulus_GPa": 239}, "ground_state": {"method": "r²SCAN", "program": "dft", "energy_above_hull_meV_per_atom": 52, "magnetic_order": "ferromagnetic"}, "notes_on_the_results": {"notes": ["With 2% less and more volume (steps of 0.02 in ln V), and the shape and atoms relaxed, in the same magnetic order, the pressure changes by +5.03 and −4.54 GPa, which is a bulk modulus of 239 GPa. Each 1% of volume changes a by 0.32%, b by 0.32% and c by 0.35%, and the angles too.", "The integral of the spin density's size, which is 1.03 μB per atom, changes by −2.05% when squeezed and by +2.07% when stretched, so d ln m/d ln V is 1.03. The net moment changes by −0.126 and +0.128 μB per formula unit."]}, "run_times": {"this_property": ["r²SCAN relaxation in a fixed cell, 9 runs (8 atoms, 880 k-points, spin-polarised): from 34 s (1 step) to 74 s (3 steps) on 16 vCPUs (Intel Xeon), summing to 8.4 min."]}}